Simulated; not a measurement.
{"formula": "CsSeCN", "space_group": "Pnma", "property": "lattice thermal conductivity", "of": {"temperature_K": 300}, "method": {"name": "the phonons' Boltzmann equation with three-phonon, four-phonon and isotope scattering, and wave-like tunnelling between branches, on forces from r²SCAN+rVV10", "program": "The DFT code, phono3py 4.13 and FourPhonon 1.3, with our own scripts for the force constants", "known_error": "In our tests near 300 K, some in PBEsol, crystals that were too anharmonic for this method or had imaginary modes came out at 0.3 to 4 times the measured value."}, "notes": ["The crystal is taken as perfectly ordered, and any mixing of its elements on one kind of site, as in a solid solution, would usually lower the conductivity, and greatly if their masses differ widely.", "Wavevectors q are in the reciprocal axes of the conventional cell.", "The remaining notes are on the crystal's structure and ground state.", "The gap in r²SCAN+rVV10 is typically 20 to 30% too narrow, by our tests."], "caution": "Some of these results are doubtful; see the notes after them.", "structure": {"cell": {"a": 8.086, "b": 6.3, "c": 8.483}, "sites": [["Cs", "4c", 0.1803, 0.25, 0.1147], ["C", "4c", 0.1828, 0.25, 0.5564], ["N", "4c", 0.2968, 0.25, 0.4703], ["Se", "4c", 0.0156, 0.25, 0.6939]], "relaxed_in": "r²SCAN+rVV10", "starting_structure": "a calculated one from the Open Quantum Materials Database"}, "values": {"conductivity_W_per_m_K": null}, "ground_state": {"method": "r²SCAN+rVV10", "program": "dft", "energy_above_hull_meV_per_atom": 125, "magnetic_order": "none"}, "notes_on_the_results": {"notes": ["The conductivity isn't settled, since the calculation gives its phonons a mean width of 27.7% of their frequencies, counting none as over 100%, which is too wide for the method, whose limit is 8%. That width may be the method's error, since the crystal has stiff bonds, with phonons up to 2104 cm⁻¹, and where such bonds swing, as in a molecular ion, this method can overstate four-phonon scattering. Without four-phonon scattering, whose calculated rates are unsure once they are so high, the mean width would be 2.5%. The fitted force constants give no imaginary phonon.", "The solution itself came to 0.63 W/(m K), as a mean over directions. That and the figures below may be far off, and count as no values. In our tests, crystals that were too anharmonic mostly came out at 0.4 to 0.9 times their measured conductivities, but CuI at 4 times. The force constants were fitted to the forces in 86 randomly displaced supercells, with Born charges found by perturbation theory with r²SCAN.", "By direction, the solution came to 0.86 W/(m K) along a, 0.36 along b and 0.69 along c.", "The heat capacity is 1.25 MJ/(m³ K). In displacements as large as classical thermal motion's, the cubic forces are 20% of the harmonic ones. The strongest bonds set that figure, which says little of a loosely held atom. Over all the modes, most of which carry little heat, the phonons' widths are on average 27.7% of their frequencies, and would be 2.5% without four-phonon scattering. Four-phonon collisions make 46% of the scattering of those that carry the heat.", "Half of the heat is carried by phonons below 23 cm⁻¹, and nine tenths below 50, in a spectrum that reaches 2104 and whose widest gap runs from 597 to 2078. Half is carried by free paths of over 6.1 nm, in modes that hold 0.94% of the heat capacity. Half is carried by phonons that are faster than 1.4 km/s, and half by those that live longer than 4.4 ps. These medians follow whichever modes still carry the heat, so more scattering can raise them. Those figures are of the mean over directions. In the worst one, half of the heat is carried by modes that hold 0.62% of the heat capacity, and the carriers' velocities have a median component that way of 1.1 km/s, and their lifetimes a median of 4.0 ps. In the best, those are 0.37%, 1.2 km/s and 5.2 ps.", "By frequency, 40% of the heat is carried below 20 cm⁻¹, and from there, in steps of 10 cm⁻¹, the shares are 27, 12, 11 and 5%, with 5% above 60. By branch, counted from the lowest at each wavevector, the first 6 carry 23, 26, 25, 4, 3 and 3%, and the other 42 together 17%.", "These are the 8 modes with the largest shares of the heat on this mesh of 441 wavevectors, each with its number of equivalent wavevectors, its frequency, speed and lifetime, and their joint share: branch 3 at q = (1/7, 1/9, 1/7), ×8, 25 cm⁻¹, 2.5 km/s, 5.6 ps, 3.3%; branch 3 at q = (1/7, 0, 0), ×2, 15 cm⁻¹, 2.4 km/s, 17 ps, 3.3%; branch 3 at q = (1/7, 0, 1/7), ×4, 23 cm⁻¹, 2.8 km/s, 6.7 ps, 2.8%; branch 3 at q = (0, 1/9, 0), ×2, 16 cm⁻¹, 2.7 km/s, 12 ps, 2.8%; branch 3 at q = (1/7, 1/9, 0), ×4, 20 cm⁻¹, 2.4 km/s, 8.6 ps, 2.7%; branch 2 at q = (1/7, 1/9, 1/7), ×8, 17 cm⁻¹, 1.9 km/s, 7.2 ps, 2.5%; branch 3 at q = (0, 1/9, 1/7), ×4, 20 cm⁻¹, 2.3 km/s, 6.9 ps, 2.1%; branch 1 at q = (1/7, 1/9, 0), ×4, 12 cm⁻¹, 1.5 km/s, 14 ps, 1.7%. The modes nearest Γ also stand for the longer waves that the mesh misses, so their shares, and those of the lowest frequencies, depend on the mesh. The four-phonon rates are sampled at random, so the lifetime and share of a mode that is scattered mostly that way can be far off.", "It would be 52% higher without four-phonon scattering, the same with one isotope of each element, and the same by relaxation times. Tunnelling between modes gives 61% of it, or 0.39 W/(m K), which is left out of the shares of the heat above. Our own correction for the longest sound waves, which phono3py's mesh samples poorly, gives 6% of the conductivity. In grains of 100 nm, whose walls scatter every phonon, it is 0.61 W/(m K), or 97% as much. That includes 0.39 W/(m K) of tunnelling, which was calculated again with the walls' scattering added to the modes' widths. Of the heat in those grains, tunnelling aside, half is carried below 24 cm⁻¹ and nine tenths below 51, and the lowest three branches carry 70%. With tunnelling, the conductivity within such a grain is 0.83 W/(m K) along a, 0.33 along b and 0.67 along c. Tunnelling isn't calculated again for the mean values without four-phonon scattering and with one isotope of each element, but is held at 0.39 W/(m K).", "By the fitted force constants, the lowest optical mode at Γ is 38 cm⁻¹, moving the atoms mostly along b, with 53% of its kinetic energy on Cs and 43% on Se; and the lowest mode of the waves that double the cell, at q = (0, 0, 1/2), is 21 cm⁻¹, moving the atoms mostly along b, with 59% of its kinetic energy on Cs and 30% on Se. Under 40 cm⁻¹ the fit can be off by tens of cm⁻¹, and can hide a weak instability. A mode can be low because its atoms are heavy, so these shares needn't show which atom is held most loosely.", "At 300 K its phonons are strongly damped. Heat then also shifts their frequencies, which is left out, and can change the value by a third or more. The widths and the four-phonon share may be too high, and the conductivity too low, since the crystal has stiff bonds, with phonons up to 2104 cm⁻¹, and where such bonds swing, as in a molecular ion, this method can overstate four-phonon scattering.", "A separate calculation of its harmonic spectrum, by frozen waves, found no imaginary mode at its own wavevectors."]}, "run_times": {"this_property": ["Drawing of randomly displaced supercells: 2 s on 4 vCPUs (AMD EPYC).", "r²SCAN+rVV10 single point, 86 runs: from 7 s (64 atoms, 2 k-points) to 26 s (80 atoms, 6 k-points) on 16 vCPUs (AMD EPYC), summing to 19 min.", "r²SCAN+rVV10 single point, 4 runs (48 atoms, 2 k-points): 9 to 11 s each on 4 vCPUs (AMD EPYC), summing to 39 s.", "r²SCAN DFPT permittivity and Born charges with their ground state (16 atoms, 24 k-points, further k-points of its own for the field's response): 14 s on 16 vCPUs (AMD EPYC).", "phono3py and FourPhonon, phonon Boltzmann transport with three-phonon scattering and randomly sampled four-phonon processes, after a fit of force constants to given forces (16 atoms, 441 three-phonon q-points): 2.6 min on 16 vCPUs (AMD EPYC).", "Together these used 5.8 vCPU-hours."]}}